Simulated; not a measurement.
{"formula": "LaTmO3", "space_group": "Pnma", "property": "point defect", "of": {"defect": "interstitial O"}, "method": {"name": "HSE06 supercell at one k-point, with the atoms held where r²SCAN left them after a search in PBEsol, and corrected for its size", "program": "VASP 6.6.1, with our DFT code for the band gap and the permittivities, and pydefect 0.10.1 for the correction"}, "notes": ["Charges from +2 to −2 were calculated, in a supercell of 80 atoms whose images lie 11.7 Å apart. There, at one mean-value k-point, away from Γ, VASP relaxed 16 defect structures with PBEsol, and then, with r²SCAN, the best at each charge that the defect held. A relaxation stops, often at its first step in the second functional, once it is predicted to gain under 4 meV more in the first or 8 meV in the second, and that gain is counted. One that runs out of steps may have up to 50 meV left. The size correction (after Kumagai and Oba) uses a static permittivity of 27 to 38 by axis.", "Each charge's spin was chosen at a k-point that splits degenerate levels, and in PBEsol unless another came close there, so a higher one may be the true one. Only its likeliest places were calculated, so a lower one may have been missed. Only the nearest neighbours are listed, so longer bonds may be left out.", "The remaining notes are on the crystal's structure and ground state.", "Tm is calculated as trivalent, with its 4f electrons held in the core, so their moment and levels are left out. Its PAW file is pslibrary's, regenerated with an added f projector that was set by agreement with VASP.", "Tm's empty 4f level may really lie below the conduction band, and narrow the gap.", "The gap in r²SCAN is usually too narrow, unless a real 4f level lies inside it."], "caution": "Some of these results are doubtful; see the notes after them.", "structure": {"cell": {"a": 6.017, "b": 8.394, "c": 5.828}, "sites": [["La", "4c", 0.0487, 0.25, 0.4854], ["Tm", "4a", 0, 0, 0], ["O", "4c", 0.4485, 0.25, 0.6212], ["O", "8d", 0.196, 0.5645, 0.6944]], "relaxed_in": "r²SCAN", "starting_structure": "a calculated one from the Materials Project"}, "values": {"host_band_gap_eV": 6.45, "stable_charges": [2, 1, 0, -2], "transition_levels": [{"charges": "+2/+1", "above_valence_band_eV": 0.08, "below_conduction_band_eV": 6.37}, {"charges": "+1/0", "above_valence_band_eV": 0.37, "below_conduction_band_eV": 6.08}, {"charges": "0/-2", "above_valence_band_eV": 2.24, "below_conduction_band_eV": 4.21}]}, "ground_state": {"method": "r²SCAN", "program": "our DFT code", "energy_above_hull_meV_per_atom": 0, "magnetic_order_without_4f_moments": "none"}, "notes_on_the_results": {"notes": ["VASP then ran HSE06 on six of the defect's structures and on the perfect cell, with the atoms held. Those are the states that were stable in r²SCAN or might become so, and the hybrid hasn't tested any other charge. The valence-band top is the perfect cell's highest level, moved by r²SCAN's step from its k-point to the true top, and the gap of 6.4 eV is HSE06's by our DFT code. The 4f electrons of Tm are held in the core, so any band edge, level or trapping that they would bring is left out.", "As the Fermi level rises through the gap, the defect's charge goes from +2 to +1, then 0, then −2. (+2/+1) lies 0.08 eV above the valence-band top and 6.37 eV below the conduction-band bottom. (+1/0) lies 0.37 eV above the valence-band top and 6.08 eV below the conduction-band bottom. (0/−2) lies 2.24 eV above the valence-band top and 4.21 eV below the conduction-band bottom. It takes more than one electron at once (negative U), and there the charge −1 lies 0.29 eV higher.", "Counting from the valence-band top, the study from r²SCAN's energies, in the same gap, has (+2/+1) at 0.11 eV; (+1/0) at 0.75 eV; (0/−2) at 2.17 eV.", "At a charge of −2, it has 2 Tm at 2.23 to 2.28 Å, 2 La at 2.28 to 2.36 Å and 3 O at 2.49 Å, and 3 O atoms have moved 0.6 to 0.8 Å away from it. At a charge of 0, it has 1 O at 1.49 Å. At a charge of +1, with one unpaired electron and 71% of the atoms' spin on three O, it has 1 O at 1.44 Å. At a charge of +2, it has 2 O at 1.48 to 1.77 Å.", "At a charge of +2, HSE06 leaves a force of 1.8 eV/Å, net of any in the perfect cell, on an atom, so that state might gain up to some tenths of an eV by relaxing.", "Much of the conduction-band bottom lies on La, whose 4f levels r²SCAN misplaces, so the defect's levels are less sure than usual. That near the valence-band top, and at so high a charge, (+2/+1) may not lie in the gap at all, given the error of the correction for the cell's size.", "In the study in r²SCAN, the last hole at a charge of +2 is bound hardly more deeply, if at all, than one that traps itself in the perfect crystal, which gains 0.45 eV with its self-interaction avoided. So it may belong or pass to the host, and that charge may not be stable. HSE06 often makes so wide a gap too narrow, by a few tenths of an eV or, in the widest, by over 2 eV, so levels may lie further from one edge or both than is given, and one just inside the true gap may be missed.", "The remaining notes are on the crystal's structure and ground state.", "Learned potentials relaxed some other structures of this formula and put them higher, and DFT didn't calculate them, so one may still be lower."], "on_the_method": {"known_error": "This sort of defect wasn't checked systematically, but donors' levels deeper than 0.1 eV were 0.3 eV from measured ones on average, and anion vacancies' 0.5 eV."}}, "run_times": {"this_property": ["Our DFT code, r²SCAN single point (20 atoms, 36 k-points): 16 s on 4 vCPUs (Intel Xeon Platinum 8259CL).", "Our DFT code, HSE06 single point with band energies (20 atoms, 24 k-points, bands at 2 k-points): 2.2 min on 16 vCPUs (Intel Xeon).", "Our DFT code, r²SCAN single point with band energies (20 atoms, 64 k-points, bands at 4 k-points): 24 s on 4 vCPUs (Intel Xeon 6975P-C).", "Our DFT code, r²SCAN DFPT Γ-point phonons, permittivity and Born charges with their ground state (20 atoms, 36 k-points, 144-point k-mesh for the field's response in a reduced basis): 3.9 min on 16 vCPUs (AMD EPYC).", "pydefect, finite-size charge corrections, 29 runs: 2 to 4 s each on 4 vCPUs (AMD EPYC), summing to 72 s.", "Its runs, timed or not, include those on the perfect crystal, and the semilocal search for the defect's structures."]}}